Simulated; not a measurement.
{"formula": "C6H8MnN10O2", "space_group": "Aea2", "property": "magnetic ground state among collinear orders", "method": {"name": "r²SCAN+rVV10", "program": "dft", "known_error": "On insulators without a U in our tests, it told rightly whether a magnet has a net moment or is an antiferromagnet in 124 of 135, missed measured ordered moments by 0.4 μB on average, and gave an order to 9 of 22 that really have none. Its competing phases and elements may have used one too. Put on one zero, their energies agreed within 0.13 meV per atom in nine of ten, but about one magnetic run in fifty ended in another state."}, "notes": ["The moments are spins alone, and a site's is that within a sphere whose radius is about 0.4 of its atom's shortest bond.", "Without a U, the gap in r²SCAN+rVV10 of a compound with moments on an open d shell can be several times too narrow."], "caution": "Some of these results are doubtful; see the notes after them.", "values": {"magnetic_order": "antiferromagnetic", "kind_of_order_is_decided_in_this_method": true, "net_moment_μB_per_formula_unit": 0.0, "site_moments_μB": {"Mn": [4.16, -4.16]}, "list_of_orders": [{"order": "spins opposed in all of the Mn–Mn pairs at 6.49 Å and all at 7.49 Å", "energy_meV_per_magnetic_atom": -5.0}, {"order": "the ground state's order (spins opposed in all of the Mn–Mn pairs at 6.49 Å and none at 7.49 Å)", "energy_meV_per_magnetic_atom": -5.0}, {"order": "spins opposed in half of the Mn–Mn pairs at 6.49 Å and half at 7.49 Å", "energy_meV_per_magnetic_atom": -2.5}, {"order": "spins opposed in half of the Mn–Mn pairs at 6.49 Å and all at 7.49 Å", "energy_meV_per_magnetic_atom": -2.5}, {"order": "parallel spins", "energy_meV_per_magnetic_atom": 0}]}, "structure": {"cell": {"a": 9.486, "b": 12.083, "c": 8.851}, "sites": [["Mn", "4a", 0, 0, 0.0031], ["C", "8b", 0.0085, 0.1379, 0.4937], ["C", "8b", 0.0331, 0.2488, 0.5613], ["C", "8b", 0.2062, 0.3525, 0.7053], ["O", "8b", 0.0447, 0.1713, 0.0331], ["N", "8b", 0.1482, 0.2561, 0.651], ["N", "8b", 0.1672, 0.4555, 0.6681], ["N", "8b", 0.1575, 0.4592, 0.3218], ["N", "8b", 0.1856, 0.3517, 0.3007], ["N", "8b", 0.2439, 0.0215, 0.7441], ["H", "8b", 0.0526, 0.1397, 0.3794], ["H", "8b", 0.0622, 0.0734, 0.5569], ["H", "8b", 0.1039, 0.3786, -0.014], ["H", "8b", 0.1994, 0.1844, 0.6798]], "relaxed_in": "r²SCAN+rVV10", "starting_structure": "a measured one from the Crystallography Open Database"}, "ground_state": {"method": "r²SCAN+rVV10", "program": "dft", "energy_above_hull_meV_per_atom": 203}, "notes_on_the_results": {"notes": ["By their coarse meshes of k-points, the list's energies can be several meV off.", "Spins are opposed in all of the Mn–Mn pairs at 6.49 Å and in none at 7.49 Å. The spins form alternating (100) layers, 4.7 Å apart. With its spins parallel, the net moment is 5.00 μB per formula unit, which counts the spin outside the spheres too.", "This is the lowest state found from seven collinear starts. The list's distances and energies, per Mn, are from rougher runs with fewer k-points, on the structure relaxed from parallel spins. With the full k-points, and relaxed only where that promised a gain, this state lies 5.0 meV per Mn below parallel spins. Relaxing this order promised next to no gain, so its structure is the one to which the parallel start relaxed. In rougher runs, whose k-points may differ, another magnetic order has nearly the lowest one's energy, and a gap in r²SCAN+rVV10 that is about 0.3 eV narrower. The list leaves out further states, from −2.5 up."]}}